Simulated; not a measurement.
{"formula": "AgHgBr4", "space_group": "C2/m", "property": "relaxed structure and formation energy", "method": {"name": "r²SCAN+rVV10", "program": "dft", "known_error": "On layered crystals in our tests, it missed measured formation enthalpies by 0.08 eV per atom and volumes by 1.9% on average. Its competing phases and elements may have used any of our builds. Put on one zero, their energies agreed within 0.13 meV per atom in nine of ten, but about one magnetic run in fifty ended in another state."}, "notes": ["A learned potential took the relaxation's first steps, and DFT finished it. No distortion of lower symmetry was looked for, except any that an order of spins or orbitals brings, so the crystal may be unstable against one.", "The values with spin–orbit coupling rest on a further run, with no atom moved and the spins started along c. All the others leave it out.", "The hull is built from a list of measured and predicted phases of these elements, in the same method. Most of those were relaxed by a learned potential and then loosely by DFT, which in a few left the potential's cell as it was.", "In our tests the cohesive energies of 22 transition metals missed by 0.4 eV per atom on average, and a compound carries its elements' errors in proportion.", "The states at the Fermi level are averaged over about 0.1 eV.", "A label such as Br1 counts that element's sites, in the structure's order.", "The formation energy is relative to fcc Ag, solid Hg and solid Br₂.", "Our list of phases has no other structure of this formula, so none was compared.", "Without a U, r²SCAN+rVV10 can turn an insulating oxide or halide with moments into a metal.", "r²SCAN+rVV10 can give a metal moments that are too large, or that the real one lacks, and can choose the wrong order."], "values": {"formation_energy_eV_per_atom": -0.394, "energy_above_hull_meV_per_atom": 32, "cohesive_energy_eV_per_atom": 2.03, "band_gap_eV": 0.0, "states_at_fermi_level_per_eV_per_atom": 0.38, "unenhanced_sommerfeld_coefficient_mJ_per_K2_per_mol_of_atoms": 0.89, "density_g_per_cm3": 6.1, "volume_Å3_per_atom": 28.49, "magnetic_order": "antiferromagnetic", "kind_of_order_is_decided_in_this_method": true, "net_moment_μB_per_formula_unit": 0.0, "formation_energy_with_spin_orbit_eV_per_atom": -0.39, "band_gap_with_spin_orbit_eV": 0.0, "states_at_fermi_level_with_spin_orbit_per_eV_per_atom": 0.4, "dimensions_of_bonding": 2, "is_polar": false, "nearest_neighbours_Å": {"Ag–Br": 2.64, "Hg–Br": 2.71}, "neighbours": {"Ag": "6 Br (4 at 2.64 and 2 at 3.07 Å) [AgBr₆ octahedron, uneven bonds, angles 86 to 94°]", "Hg": "6 Br (4 at 2.71 and 2 at 3.11 Å)", "Br1": "2 Hg at 2.71 Å (91° apart) and 1 Ag at 3.07 Å", "Br2": "2 Ag at 2.64 Å (94° apart) and 1 Hg at 3.11 Å"}, "shortest_distances_of_other_pairs_Å": {"Ag–Ag": 3.87, "Hg–Hg": 3.87}, "lowest_mixture_of_other_formulas": [{"formula": "HgBr2", "space_group": "Cmc2_1", "share_of_atoms": 0.5, "formation_energy_eV_per_atom": -0.542, "structure_is_from": "the Materials Project"}, {"formula": "Ag3Br4", "space_group": "C2/m", "share_of_atoms": 0.389, "formation_energy_eV_per_atom": -0.397, "structure_is_by_analogy": true}, {"formula": "Br2", "share_of_atoms": 0.111}], "energy_above_that_mixture_meV_per_atom": 32}, "structure": {"cell": {"a": 13.495, "b": 3.87, "c": 7.266, "beta": 115.74}, "sites": [["Ag", "2a", 0, 0, 0], ["Hg", "2d", 0, 0.5, 0.5], ["Br", "4i", 0.132, 0, 0.4668], ["Br", "4i", 0.373, 0, 0.0255]], "relaxed_in": "r²SCAN+rVV10", "before_relaxation": {"source": "a calculated one from the Alexandria database", "space_group": "C2/m", "cell": {"a": 14.354, "b": 3.903, "c": 7.74, "beta": 113.9}, "sites": [["Ag", "2a", 0, 0, 0], ["Hg", "2d", 0, 0.5, 0.5], ["Br", "4i", 0.1248, 0, 0.4633], ["Br", "4i", 0.3847, 0, 0.0378]]}}, "notes_on_the_results": {"notes": ["Through its 6 Br, Ag shares edges with 2 Ag and 4 Hg. Through its 6 Br, Hg shares edges with 4 Ag and 2 Hg.", "The strongest bonds, judged by their lengths, form layers, and the shortest contact between those is Br–Br at 3.58 Å."]}, "run_times": {"relaxation_and_ground_state": ["The learned potential PET-MAD, first guess at the structure, which DFT may not use (6 atoms): 15 s on 4 vCPUs (AMD EPYC).", "r²SCAN+rVV10 single point, 4 runs (6 atoms): from 11 s (200 k-points, light settings) to 26 s (160 k-points, spin-polarised, light settings) on 4 vCPUs (Intel Xeon), summing to 73 s.", "r²SCAN+rVV10 single point, 13 runs (spin-polarised, light settings): from 6 s (12 atoms, 100 k-points) to 24 s (12 atoms, 96 k-points) on 16 vCPUs, summing to 2.3 min.", "r²SCAN+rVV10 relaxation, 3 runs (spin-polarised): from 32 s (6 atoms, 200 k-points, 9 steps) to 42 s (6 atoms, 560 k-points, 7 steps) on 16 vCPUs (Intel Xeon), summing to 1.9 min.", "r²SCAN+rVV10 single point with band energies (12 atoms, 280 k-points, bands at 207 k-points, spin-polarised): 57 s on 16 vCPUs (Intel Xeon).", "r²SCAN+rVV10 single point with density of states (12 atoms, 70 k-points, 560-point k-mesh for the density of states, spin-polarised): 52 s on 16 vCPUs (Intel Xeon).", "r²SCAN+rVV10+SOC single point with density of states (12 atoms, 70 k-points, 560-point k-mesh for the density of states): 89 s on 16 vCPUs (Intel Xeon).", "Together these used 2.1 vCPU-hours."]}}